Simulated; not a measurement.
{"formula": "Cd3TeS2", "space_group": "Fdd2", "property": "point defect", "of": {"defect": "Te vacancy"}, "method": {"name": "r²SCAN+rVV10 supercell at one k-point, searched from several starting structures in PBEsol, corrected for its size, and set against HSE06's band edges", "program": "VASP 6.6.1, with our DFT code for the band edges and the permittivity, and pydefect 0.10.1 for the correction", "known_error": "Seven anion vacancies' levels were 0.6 eV from measured ones on average; formation energies were 0.5 eV off for Schottky and Frenkel pairs, nearly all in halides, and a like calculation of neutral oxygen vacancies was 0.8 eV off."}, "notes": ["Charges from +2 to 0 were calculated, in a supercell of 72 atoms whose images lie 12.1 Å apart. There, at one mean-value k-point, away from Γ, VASP relaxed seven defect structures with PBEsol, and then, with r²SCAN+rVV10, the best at each charge that the defect held. A relaxation stops, often at its first step in the second functional, once it is predicted to gain under 4 meV more in the first or 8 meV in the second, and that gain is counted. One that runs out of steps may have up to 50 meV left. The size correction (after Kumagai and Oba) uses a static permittivity of 9.8 to 9.9 by axis.", "The remaining notes are on the crystal's structure and ground state.", "Without spin–orbit coupling, a narrow gap in r²SCAN+rVV10 of a compound of Sb, Te, Hg or Tl can be too wide as well as too narrow."], "caution": "Some of these results are doubtful; see the notes after them.", "values": {"host_band_gap_eV": 1.67, "stable_charges": [2, 0], "further_charges_may_be_stable": true, "transition_levels": [{"charges": "+2/0", "above_valence_band_eV": 0.86, "below_conduction_band_eV": 0.81}], "formation_energy_with_fermi_level_at_valence_band_top_eV": {"+2": -0.32, "0": 1.4}, "formation_energy_with_fermi_level_in_mid_gap_eV": 1.35, "growth_for_these_energies": {"favours_the_defect": "most", "chemical_potentials_from_elements_at_0_K_eV": {"Te": -1.03}, "in_equilibrium_with": ["the phases into which the crystal would decompose, in its place", "elemental Cd", "solid CdTe from the Materials Project"]}, "opposite_growth": {"chemical_potentials_from_elements_at_0_K_eV": {"Te": 0.0}, "in_equilibrium_with": ["the phases into which the crystal would decompose, in its place", "elemental Te"], "adds_to_formation_energy_eV": 1.03}}, "structure": {"cell": {"a": 8.579, "b": 25.74, "c": 12.114}, "sites": [["Cd", "16b", 0.0005, 0.2406, 0], ["Cd", "16b", 0.0184, 0.4186, 0.5164], ["Cd", "16b", 0.0182, 0.0783, 0.511], ["Te", "16b", 0.0017, 0.3295, 0.1331], ["S", "8a", 0, 0, 0.1355], ["S", "8a", 0, 0, 0.6361], ["S", "16b", 0.0006, 0.164, 0.1334]], "relaxed_in": "r²SCAN+rVV10", "starting_structure": "a calculated one from the Alexandria database"}, "ground_state": {"method": "r²SCAN+rVV10", "program": "our DFT code", "energy_above_hull_meV_per_atom": 23, "magnetic_order": "none"}, "notes_on_the_results": {"notes": ["Aligned by the mean electrostatic potential, HSE06's valence-band top lies 0.28 eV below r²SCAN+rVV10's, and its conduction-band bottom 0.23 eV above r²SCAN+rVV10's, whose gap is 1.17 eV with the supercell's settings. These values leave out spin–orbit coupling, which narrows the ground state's gap by 0.10 eV. Unless it is said below, a deep level stays put while those edges move, so its depth changes by that edge's shift.", "The level (+2/0) takes more than one electron at once (negative U), and there the charge +1 lies 0.47 eV higher with its electron self-trapped (and its self-interaction taken out).", "At a charge of +2, its 4 nearest Cd (at first 2.80 Å away) move about 0.5 Å outwards. At a charge of 0, its 4 nearest Cd (at first 2.80 Å away) move by up to 0.4 Å outwards and 0.9 Å inwards.", "These energies put the crystal 23 meV per atom above its competing phases of other formulas, which is within the functional's error, so it is taken as level with them, which narrows the chemical potentials' range or fixes them.", "The following capture's numbers are only for information, and aren't settled, since one of its two states is never stable. At a charge of +1 the defect can capture a hole from the valence-band top, which frees 1.33 eV. The atoms then move, by 15.4 amu^½ Å in mass-weighted distance, and give 1.19 eV to phonons, so the emission peaks at 0.14 eV. Of that relaxation, 0.09 eV is the correction for the cell's size, mostly for the ions' polarisation beyond it. The motion and its forces are only those within the cell. By the forces that set off that motion, the phonons' mean energy is 11 meV, and so the Huang–Rhys factor is 106. That makes the band 0.27 eV wide at half its height in the cold, and 0.59 eV at 300 K. The two states' parabolas cross 0.00 eV up, which is the classical barrier to capture without light. Any error in HSE06's gap passes into these energies. This capture is at the level (+2/+1), 1.33 eV above the valence-band top and 0.34 eV below the conduction-band bottom. That isn't among the levels above, since the state at a charge of +1 misses being stable by 0.47 eV where it comes nearest. In that state the electron traps itself. 21% of its orbital is on one Cd, with 15% on another Cd and 21% in all on three S, up to 4.4 Å away. The first Cd's 2 bonds to S, of 2.46 Å, lengthen by 0.10 Å, and its bond to Te, of 2.73 Å, lengthens by 0.17 Å. The Cd moves 0.92 Å relative to those neighbours. Of the atoms that hold it, two Cd close from 5.29 to 3.55 Å.", "No run was made at a negative charge, since the search stops where PBEsol shows no level of the defect's own for more electrons, so such a state isn't ruled out.", "With the Fermi level at the valence-band top, the formation energy is 1.01 eV at a charge of +1. By these runs that charge is never stable.", "With the Fermi level less than 0.16 eV above the valence-band top its energy is below zero, so it would form until it had pushed the Fermi level back."]}, "run_times": {"this_property": ["Our DFT code, r²SCAN single point (24 atoms, 15 k-points): 34 s on 4 vCPUs (AMD EPYC).", "Our DFT code, r²SCAN single point (24 atoms, 75 k-points): 25 s on 16 vCPUs (AMD EPYC).", "Our DFT code, r²SCAN single point with band energies (24 atoms, 15 k-points, bands at 33 k-points): 31 s on 16 vCPUs (AMD EPYC).", "Our DFT code, r²SCAN single point with band energies (24 atoms, 15 k-points, bands at 4 k-points): 37 s on 4 vCPUs (AMD EPYC).", "Our DFT code, HSE06 single point (24 atoms, 32 k-points): 5.4 min on 32 vCPUs (AMD EPYC).", "Our DFT code, r²SCAN single point with band energies (24 atoms, 32 k-points, bands at 4 k-points): 42 s on 4 vCPUs (AMD EPYC).", "Our DFT code, r²SCAN DFPT Γ-point phonons, permittivity and Born charges with their ground state (24 atoms, 48 k-points, further k-points of its own for the field's response): 7.0 min on 16 vCPUs (AMD EPYC).", "pydefect, finite-size charge corrections, 9 runs: 2 to 7 s each on 4 vCPUs, summing to 27 s.", "Its runs, timed or not, include those on the perfect crystal, and any on an element, but not those behind its hull of competing phases."]}}